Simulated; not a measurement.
{"formula": "LiYRuH6", "space_group": "F-43m", "property": "relaxed structure and formation energy", "method": {"name": "r²SCAN", "program": "dft", "known_error": "On compounds other than oxides and halides in our tests, it missed measured formation enthalpies by 0.06 eV per atom and volumes by 1.6% on average. Its competing phases and elements may have used any of our builds. Put on one zero, their energies agreed within 0.13 meV per atom in nine of ten, but about one magnetic run in fifty ended in another state."}, "notes": ["A learned potential took the relaxation's first steps, and DFT finished it. No distortion of lower symmetry was looked for, except any that an order of spins or orbitals brings, so the crystal may be unstable against one.", "The hull is built from a list of measured and predicted phases of these elements, in the same method. Most of those were relaxed by a learned potential and then loosely by DFT, which in a few left the potential's cell as it was.", "In our tests the cohesive energies of 22 transition metals missed by 0.4 eV per atom on average, and a compound carries its elements' errors in proportion.", "The formation energy leaves out zero-point energy, which matters with so much hydrogen.", "The formation energy is relative to bcc Li, hcp Y (ferromagnetic in r²SCAN, unlike the real metal; the moments lower that metal by about 40 meV per Y atom), hcp Ru and H₂ molecules.", "Our list of phases has no other structure of this formula, so none was compared.", "The gap in r²SCAN is typically 20 to 30% too narrow, by our tests."], "values": {"formation_energy_eV_per_atom": -0.622, "energy_above_hull_meV_per_atom": 0, "cohesive_energy_eV_per_atom": 3.51, "band_gap_eV": 3.02, "gap_is_direct": false, "least_direct_gap_eV": 3.06, "density_g_per_cm3": 4.21, "volume_Å3_per_atom": 8.9, "magnetic_order": "none", "dimensions_of_bonding": 3, "is_polar": false, "nearest_neighbours_Å": {"Ru–H": 1.69, "Li–H": 2.42, "Y–H": 2.42}, "neighbours": {"Li": "12 H at 2.42 Å [LiH₁₂ cuboctahedron]", "Y": "12 H at 2.42 Å and 4 Ru at 2.96 Å [YH₁₂ cuboctahedron]", "Ru": "6 H at 1.69 Å, 4 Y at 2.96 Å and 4 Li at 2.96 Å [RuH₆ octahedron]", "H": "1 Ru at 1.69 Å, 2 Li at 2.42 Å and 2 Y at 2.42 Å"}, "shortest_distances_of_other_pairs_Å": {"Li–Y": 3.42}, "lowest_mixture_of_other_formulas": [{"formula": "YRuH4", "space_group": "P2_1/c", "share_of_atoms": 0.444, "formation_energy_eV_per_atom": -0.549, "structure_is_by_analogy": true}, {"formula": "Li3RuH7", "space_group": "P4_2/mnm", "share_of_atoms": 0.407, "formation_energy_eV_per_atom": -0.385, "structure_is_by_analogy": true}, {"formula": "YH3", "space_group": "P6_3cm", "share_of_atoms": 0.148, "formation_energy_eV_per_atom": -0.714, "structure_is_from": "the Materials Project"}], "energy_above_that_mixture_meV_per_atom": -116}, "structure": {"cell": {"a": 6.844}, "sites": [["Li", "4a", 0, 0, 0], ["Y", "4b", 0.5, 0.5, 0.5], ["Ru", "4c", 0.25, 0.25, 0.25], ["H", "24g", 0.0032, 0.25, 0.25]], "relaxed_in": "r²SCAN", "before_relaxation": {"source": "a calculated one, made by putting other elements into a structure from the Materials Project or the Crystallography Open Database and relaxing it with the learned potential PET-OMat", "space_group": "F-43m", "cell": {"a": 6.863}, "sites": [["Li", "4a", 0, 0, 0], ["Y", "4b", 0.5, 0.5, 0.5], ["Ru", "4c", 0.25, 0.25, 0.25], ["H", "24g", 0.002, 0.25, 0.25]]}}, "notes_on_the_results": {"notes": ["Through its 12 H, Li shares faces with 6 Y and 4 Ru, and corners with 12 Li. Through its 12 H, Y shares faces with 6 Li and 4 Ru, and corners with 12 Y. Through its 6 H, Ru shares faces with 4 Li and 4 Y.", "The relaxed crystal is itself among the listed phases, one from our own calculations.", "No moments survive from a start with parallel spins.", "The band gap is indirect, from W to X. The least direct gap lies at X."]}, "run_times": {"relaxation_and_ground_state": ["r²SCAN single point, 2 runs (9 atoms): 3 s (8×8×8 k-mesh) and 7 s (5×5×5 k-mesh, spin-polarised) on 4 vCPUs (Intel Xeon).", "r²SCAN relaxation (9 atoms, 5×5×5 k-mesh, 6 steps): 8 s on 4 vCPUs (Intel Xeon 6975P-C).", "r²SCAN single point with band energies, 3 runs (9 atoms, 5×5×5 k-mesh): from 3 s (bands at 23 k-points) to 5 s (bands at 11 k-points) on 4 vCPUs, summing to 13 s.", "Together these used 2.1 vCPU-minutes."]}}